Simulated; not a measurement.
{"formula": "MnRh6Pd", "space_group": "P4/mmm", "property": "plasma frequency and Fermi velocity", "method": {"name": "r²SCAN", "program": "The DFT code and BoltzTraP2 26.3.1", "known_error": "In our tests on 28 metals, its plasma frequencies missed the measured ones by 13% in the median and were mostly too high, most of all in the magnets Fe and FeSn, at 1.7 and 2.6 times the measured."}, "notes": ["BoltzTraP2 interpolated the bands from 11034 irreducible k-points. The sums over the Fermi surface are at 300 K, without spin–orbit coupling. The plasma frequency is Drude's, unscreened. All electrons are taken to have one mean free path λ, which isn't calculated. Correlations that make electrons heavier are left out.", "These are the figures of the magnetic order that is given, and can change much with that order.", "The remaining notes are on the crystal's structure and ground state.", "r²SCAN can give a metal moments that are too large, or that the real one lacks, and can choose the wrong order."], "values": {"plasma_frequency_eV": 5.07, "rms_fermi_velocity_1e5_m_per_s": 3.02, "resistivity_times_mean_free_path_1e-16_ohm_m2": 6.6, "lowest_plasma_frequency_eV": 4.67, "highest_plasma_frequency_eV": 5.26, "resistivity_times_mean_free_path_along_best_axis_1e-16_ohm_m2": 6.37, "resistivity_times_mean_free_path_along_worst_axis_1e-16_ohm_m2": 7.11}, "structure": {"cell": {"a": 3.811, "c": 7.629}, "sites": [["Mn", "1a", 0, 0, 0], ["Rh", "1c", 0.5, 0.5, 0], ["Rh", "1d", 0.5, 0.5, 0.5], ["Rh", "4i", 0, 0.5, 0.2454], ["Pd", "1b", 0, 0, 0.5]], "relaxed_in": "r²SCAN", "starting_structure": "a calculated one from the Alexandria database"}, "ground_state": {"method": "r²SCAN", "program": "dft", "energy_above_hull_meV_per_atom": 86, "magnetic_order": "antiferromagnetic"}, "notes_on_the_results": {"notes": ["The plasma frequency is 5.26 eV in the ab plane and 4.67 along c, with a root mean square of 5.07. On their own k-mesh, these sums have 1.49 states per eV and atom at the Fermi level.", "The resistivity times λ is 6.37 × 10⁻¹⁶ Ω m² in the ab plane and 7.11 along c, with a harmonic mean of 6.60."]}, "run_times": {"this_property": ["r²SCAN single point with band energies, 75 runs (16 atoms, 392 k-points, spin-polarised): from 27 s (bands at 291 k-points) to 3.6 min (bands at 289 k-points) on 16 vCPUs, summing to 94 min.", "BoltzTraP2, band interpolation and Boltzmann transport, 5 runs (16 atoms): from 7 s (36 bands, 48 irreducible k-points) to 43 s (38 bands, 1,521 irreducible k-points) on 4 vCPUs (AMD EPYC), summing to 78 s.", "BoltzTraP2, band interpolation and Boltzmann transport, 2 runs (16 atoms, 38 bands): 85 s (4,059 irreducible k-points) and 16 min (11,034 irreducible k-points) on 32 vCPUs (AMD EPYC).", "Together these used 35 vCPU-hours."]}}